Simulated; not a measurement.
{"formula": "BiGaTeO6", "space_group": "P312", "property": "point defect", "of": {"defect": "O vacancy"}, "method": {"name": "HSE06 supercell at one k-point, with the atoms held where r²SCAN left them after a search in PBEsol, and corrected for its size", "program": "VASP 6.6.1, with our DFT code for the band gap and the permittivities, and pydefect 0.10.1 for the correction", "known_error": "Seven anion vacancies' levels were 0.5 eV from measured ones on average."}, "notes": ["Charges from +2 to 0 were calculated, in a supercell of 72 atoms whose images lie 10.0 Å apart. There, at one mean-value k-point, away from Γ, VASP relaxed six defect structures with PBEsol, and then, with r²SCAN, the best at each charge that the defect held. A relaxation stops, often at its first step in the second functional, once it is predicted to gain under 4 meV more in the first or 8 meV in the second, and that gain is counted. One that runs out of steps may have up to 50 meV left. The size correction (after Kumagai and Oba) uses a static permittivity of 22 to 29 by axis.", "In such a compound of Bi, HSE06's gap may be too wide as well as too narrow, and the levels' depths err with it.", "The remaining notes are on the crystal's structure and ground state.", "With spin–orbit coupling a gap in r²SCAN is usually too narrow, so it needn't be nearer the real one than the gap without."], "caution": "Some of these results are doubtful; see the notes after them.", "structure": {"cell": {"a": 5.163, "c": 5.01}, "sites": [["Bi", "1a", 0, 0, 0], ["Ga", "1d", "1/3", "2/3", 0.5], ["Te", "1f", "2/3", "1/3", 0.5], ["O", "6l", 0.3741, 0.0073, 0.2854]], "relaxed_in": "r²SCAN", "starting_structure": "a calculated one from the Open Quantum Materials Database"}, "values": {"host_band_gap_eV": 3.58, "stable_charges": [2, 0], "further_charges_may_be_stable": true, "transition_levels": [{"charges": "+2/0", "above_valence_band_eV": 1.26, "below_conduction_band_eV": 2.32}]}, "ground_state": {"method": "r²SCAN", "program": "our DFT code", "energy_above_hull_meV_per_atom": 0, "magnetic_order": "none"}, "notes_on_the_results": {"notes": ["VASP then ran HSE06 on three of the defect's structures and on the perfect cell, with the atoms held. Those are the states that were stable in r²SCAN or might become so, and the hybrid hasn't tested any other charge. The valence-band top is the perfect cell's highest level, moved by r²SCAN's step from its k-point to the true top, and the gap of 3.6 eV is HSE06's by our DFT code. These values leave out spin–orbit coupling, which narrows the ground state's gap by 0.53 eV.", "As the Fermi level rises through the gap, the defect's charge goes from +2 to 0. (+2/0) lies 1.26 eV above the valence-band top and 2.32 eV below the conduction-band bottom. It takes more than one electron at once (negative U), and there the charge +1 lies 0.24 eV higher. No negative state was found to be stable in the gap.", "Counting from the valence-band top, the study from r²SCAN's energies, in the same gap, has (+2/0) at 1.22 eV.", "At a charge of +2, its nearest Te (at first 1.93 Å away) moves about 0.25 Å outwards, and its nearest Ga (at first 1.98 Å away) moves about 0.25 Å outwards. At a charge of 0, its nearest Te (at first 1.93 Å away) moves about 0.2 Å inwards, and its nearest Ga (at first 1.98 Å away) moves about 0.3 Å outwards.", "No run was made at a negative charge, since the search stops where PBEsol shows no level of the defect's own for more electrons, so such a state isn't ruled out.", "The remaining notes are on the crystal's structure and ground state.", "Without spin–orbit coupling, a wide gap in r²SCAN of an oxide of Bi is typically within about 10% of the measured edge of absorption."]}, "run_times": {"this_property": ["Our DFT code, r²SCAN single point (9 atoms, 96 k-points): 7 s on 4 vCPUs (AMD EPYC).", "Our DFT code, HSE06 single point with band energies (9 atoms, 96 k-points, bands at 3 k-points): 39 s on 16 vCPUs (AMD EPYC).", "Our DFT code, r²SCAN single point with band energies (9 atoms, 6×6×6 k-mesh, bands at 4 k-points): 10 s on 4 vCPUs (AMD EPYC).", "Our DFT code, r²SCAN DFPT Γ-point phonons, permittivity and Born charges with their ground state (9 atoms, 96 k-points, further k-points of its own for the field's response): 17 s on 16 vCPUs (AMD EPYC).", "pydefect, finite-size charge corrections, 8 runs: 2 to 3 s each on 4 vCPUs (AMD EPYC), summing to 18 s.", "Its runs, timed or not, include those on the perfect crystal, and the semilocal search for the defect's structures."]}}